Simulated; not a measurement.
{"formula": "Ba3SiO5", "space_group": "P-43m", "property": "Raman spectrum", "method": {"name": "harmonic modes at Γ, from force constants, Born charges and Raman tensors by perturbation theory in r²SCAN, with Placzek's formula for a powder's areas at 532 nm and 300 K, off resonance", "program": "The DFT code, with our own scripts for the modes, their symmetries and their areas", "known_error": "In our tests on 40 insulators, half of 110 measured Raman lines were met within 1.4%, and nine in ten within 7%; the line of largest area was the one that is measured strongest in 8 of 10 crystals (whose spectra we took from memory), and no efficiency was set against a measured one."}, "notes": ["Strongest means of largest area. Widths aren't calculated, and a narrow line may stand taller.", "Only a few kinds of bond are examined in naming a mode's motion, so it may also stretch others.", "Stability away from Γ wasn't calculated.", "The remaining notes are on the crystal's structure and ground state.", "The gap in r²SCAN is typically 20 to 30% too narrow, by our tests."], "values": {"lines_allowed_by_symmetry": 7, "strongest_line_cm-1": 166, "strongest_line_percent_of_area": 49, "strongest_line_efficiency_1e-9_per_cm_per_sr": 53, "total_efficiency_1e-9_per_cm_per_sr": 110, "lines": [{"frequency_cm-1": 119, "symmetry": "T2", "area_percent_of_strongest": 4, "kinetic_energy_and_motion": "Ba 89%"}, {"frequency_cm-1": 166, "symmetry": "T2", "area_percent_of_strongest": 100, "kinetic_energy_and_motion": "O 55%, Ba 30%, Si 15%; shifts SiO₄ groups"}, {"frequency_cm-1": 202, "symmetry": "T2", "area_percent_of_strongest": 32, "kinetic_energy_and_motion": "O 95%"}, {"frequency_cm-1": 391, "symmetry": "E", "area_percent_of_strongest": 4, "kinetic_energy_and_motion": "O 100%; bends SiO₄ groups"}, {"frequency_cm-1": 486, "symmetry": "T2", "area_percent_of_strongest": 14, "kinetic_energy_and_motion": "O 72%, Si 27%; bends SiO₄ groups"}, {"frequency_cm-1": 818, "symmetry": "A1", "area_percent_of_strongest": 49, "kinetic_energy_and_motion": "O 100%; stretches Si–O symmetrically"}, {"frequency_cm-1": 858, "symmetry": "T2", "area_percent_of_strongest": 2, "kinetic_energy_and_motion": "O 55%, Si 45%; stretches Si–O antisymmetrically"}], "optical_modes_by_where_symmetry_allows_them": {"Raman": "A1 + E", "Raman and infrared": "5T2", "neither Raman nor infrared": "2T1"}, "mean_electronic_permittivity": 3.31}, "structure": {"cell": {"a": 5.488}, "sites": [["Ba", "3c", 0, 0.5, 0.5], ["Si", "1a", 0, 0, 0], ["O", "1b", 0.5, 0.5, 0.5], ["O", "4e", 0.173, 0.173, 0.173]], "relaxed_in": "r²SCAN", "starting_structure": "a calculated one from the Open Quantum Materials Database"}, "ground_state": {"method": "r²SCAN", "program": "dft", "energy_above_hull_meV_per_atom": 89, "magnetic_order": "none"}, "notes_on_the_results": {"notes": ["For the three strongest lines, the sites with at least 15% of the kinetic energy are: O2 (48%), Ba (30%) and Si (15%) in the T2 line at 166 cm⁻¹; O2 (100%) in the A1 line at 818 cm⁻¹; O1 (87%) in the T2 line at 202 cm⁻¹. An element's sites are numbered in the structure's order.", "Polar modes are given at their transverse frequencies, with only the Raman area that is scattered within about 15 cm⁻¹ of those. Their longitudinal and oblique waves scatter at other frequencies, up to 914 cm⁻¹, and are left out of the lines, the total and the shares.", "The remaining notes are on the crystal's structure and ground state.", "The crystal lies 89 meV per atom above another structure of this formula, a measured one (COD 2106454) in space group I4/mcm."]}, "run_times": {"this_property": ["r²SCAN DFPT Γ-point phonons, permittivity and Born charges with their ground state (9 atoms, 54 k-points, further k-points of its own for the field's response): 43 s on 4 vCPUs (AMD EPYC).", "r²SCAN DFPT Raman tensors and χ⁽²⁾ with their ground state (9 atoms, 3×3×3 k-mesh, 4×4×4 k-mesh for the density and further k-points of its own for the field's response): 20 s on 16 vCPUs (AMD EPYC).", "Together these used 8.2 vCPU-minutes."]}}